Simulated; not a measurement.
{"formula": "Ba7Zr(BO3)6", "space_group": "R-3", "property": "point defect", "of": {"defect": "O vacancy", "site": ["O", "18f", 0.0443, 0.8656, 0.1677]}, "method": {"name": "HSE06 supercell at one k-point, with the atoms held where r²SCAN left them after a search in PBEsol, and corrected for its size, with a higher spin's energy counted from its closed shell's by a second code", "program": "VASP 6.6.1, with our DFT code for the band gap and the permittivities, our DFT code for the energy of a higher spin against its closed shell, and pydefect 0.10.1 for the correction", "known_error": "Seven anion vacancies' levels were 0.5 eV from measured ones on average. None of those checks against measurement had a state whose energy was counted from its closed shell's by a second code, as one is here."}, "notes": ["The remaining notes are on the crystal's structure and ground state.", "The gap in r²SCAN is typically 20 to 30% too narrow, by our tests."], "caution": "Some of these results are doubtful; see the notes after them.", "values": {"host_band_gap_eV": 5.74, "stable_charges": [2, 1, 0, -1, -2], "transition_levels": [{"charges": "+2/+1", "above_valence_band_eV": 2.95, "below_conduction_band_eV": 2.79}, {"charges": "+1/0", "above_valence_band_eV": 3.39, "below_conduction_band_eV": 2.35}, {"charges": "0/-1", "above_valence_band_eV": 5.34, "below_conduction_band_eV": 0.41}, {"charges": "-1/-2", "above_valence_band_eV": 5.6, "below_conduction_band_eV": 0.14}]}, "structure": {"cell": {"a": 13.146, "c": 9.697}, "sites": [["Ba", "3a", 0, 0, 0], ["Ba", "18f", 0.0396, 0.4667, 0.309], ["Zr", "3b", 0, 0, 0.5], ["B", "18f", 0.0583, 0.1952, 0.248], ["O", "18f", -0.0032, 0.7459, 0.7961], ["O", "18f", 0.0382, 0.1495, 0.3839], ["O", "18f", 0.0443, 0.8656, 0.1677]], "relaxed_in": "r²SCAN", "starting_structure": "a guess, made by putting other elements into another crystal's structure, and relaxing or resizing it with learned potentials"}, "ground_state": {"method": "r²SCAN", "program": "our DFT code", "energy_above_hull_meV_per_atom": 0, "magnetic_order": "none"}, "notes_on_the_results": {"notes": ["Charges from +2 to −2 were calculated, in a supercell of 64 atoms whose images lie 10.0 Å apart. There, at one mean-value k-point, away from Γ, VASP relaxed eleven defect structures with PBEsol, and then, with r²SCAN, the best at each charge that the defect held. A relaxation stops, often at its first step in the second functional, once it is predicted to gain under 4 meV more in the first or 8 meV in the second, and that gain is counted. One that runs out of steps may have up to 50 meV left. The size correction (after Kumagai and Oba) uses a static permittivity of 12.1 to 12.5 by axis. Of three sites it is on the one that is lowest at a charge of +2, by 0.05 and 0.50 eV in PBEsol. Its other charges were started only there, and on another site its levels may differ.", "VASP then ran HSE06 on five of the defect's structures and on the perfect cell, with the atoms held. Those are the states that were stable in r²SCAN or might become so, and the hybrid hasn't tested any other charge. The valence-band top is the perfect cell's highest level, moved by r²SCAN's step from its k-point to the true top, and the gap of 5.7 eV is HSE06's by our DFT code.", "As the Fermi level rises through the gap, the defect's charge goes from +2 to +1, then 0, then −1, then −2. (+2/+1) lies 2.95 eV above the valence-band top and 2.79 eV below the conduction-band bottom. (+1/0) lies 3.39 eV above the valence-band top and 2.35 eV below the conduction-band bottom. (0/−1) lies 5.34 eV above the valence-band top and 0.41 eV below the conduction-band bottom. (−1/−2) lies 5.60 eV above the valence-band top and 0.14 eV below the conduction-band bottom.", "Counting from the valence-band top, the study from r²SCAN's energies, in the same gap, has (+2/+1) at 2.84 eV; (+1/0) at 3.45 eV; (0/−1) at 5.22 eV; (−1/−2) at 5.58 eV.", "At a charge of +2, its nearest B (at first 1.37 Å away) moves about 0.4 Å outwards. At a charge of +1, with one unpaired electron and 46% of the atoms' spin on one B, its nearest B (at first 1.37 Å away) moves about 0.05 Å outwards. At a charge of 0, its nearest B (at first 1.37 Å away) moves about 0.1 Å inwards. At a charge of −1, with one unpaired electron and 76% of the atoms' spin on four Ba, one Zr, one B and one O, its nearest B (at first 1.37 Å away) moves about 0.15 Å outwards. At a charge of −2, with two unpaired electrons and 34% of the atoms' spin on one Zr, its nearest B (at first 1.37 Å away) moves about 0.35 Å outwards.", "Where a closed shell's last filled and first empty orbitals lay close in energy and were at least partly localised, our DFT code relaxed it in r²SCAN both without spin and as a triplet. For the charge of −2, where they lay 0.53 eV apart, the triplet was then relaxed in VASP too, and there it lies 0.02 eV higher than the closed shell. So the spin at −2 is unsure in r²SCAN. Our DFT code then ran HSE06 on both spins, each held at its own structure in r²SCAN. The higher spin's energy is VASP's for the closed shell plus our DFT code's difference, and its atoms' spins are our DFT code's, by Hirshfeld's partition. In HSE06 the triplet at −2 is 0.09 eV lower than the closed shell, and takes its place. That is too near for HSE06 to settle the spin. No state with opposed spins and no net moment was sought.", "That near the conduction-band bottom, and at so high a charge, (−1/−2) may not lie in the gap at all, given the error of the correction for the cell's size.", "Each charge's spin was chosen at a k-point that splits degenerate levels, and in PBEsol unless another came close there or a triplet was run as above, so a higher one may be the true one.", "In the study in r²SCAN, the last electron at a charge of −1 and −2 is bound hardly more deeply, if at all, than one that traps itself in the perfect crystal, which gains 1.09 eV with its self-interaction avoided. So it may belong or pass to the host, and those charges may not be stable. HSE06 often makes so wide a gap too narrow, by a few tenths of an eV or, in the widest, by over 2 eV, so levels may lie further from one edge or both than is given, and one just inside the true gap may be missed."]}, "run_times": {"this_property": ["Our DFT code, r²SCAN single point (32 atoms, 3×3×3 k-mesh): 19 s on 4 vCPUs (Intel Xeon).", "Our DFT code, HSE06 single point with band energies (32 atoms, 3×3×3 k-mesh, bands at 1 k-point): 2.6 min on 16 vCPUs (AMD EPYC).", "Our DFT code, r²SCAN single point with band energies (32 atoms, 54 k-points, bands at 4 k-points): 10 s on 16 vCPUs (AMD EPYC).", "Our DFT code, r²SCAN DFPT Γ-point phonons, permittivity and Born charges with their ground state (32 atoms, 3×3×3 k-mesh, further k-points of its own for the field's response): 58 s on 16 vCPUs (AMD EPYC).", "pydefect, finite-size charge corrections, 21 runs: 2 to 5 s each on 4 vCPUs, summing to 61 s.", "Our DFT code, r²SCAN relaxation of a supercell's atoms, to compare its spins, 2 runs (63 atoms, 1 k-point): 2.7 min (2 steps) and 17 min (spin-polarised, 7 steps) on 4 vCPUs (Intel Xeon).", "Our DFT code, HSE06 single point of a supercell, to compare its spins, 2 runs (63 atoms, 1 k-point): 7.2 min and 22 min (spin-polarised) on 4 vCPUs (Intel Xeon).", "Its runs, timed or not, include those on the perfect crystal, and the semilocal search for the defect's structures."]}}